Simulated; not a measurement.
{"formula": "CaFe4(PO4)4", "space_group": "P1", "property": "Bader charges", "method": {"name": "r²SCAN+U (U = 2.5 eV on Fe), with Bader's analysis of the density", "program": "our DFT code", "known_error": "In our tests on over 100 crystals, our DFT code's and VASP's mean charges of an element differed by 0.01 e in the median, and by about 0.3 e at most, in perchlorates, where our DFT code's match a calculation with all the electrons."}, "notes": ["Sites are numbered by element in the order of the structure's list, and are given only where an element's atoms differ by 0.05 e or more.", "A Bader charge is not an oxidation state: in a salt it's usually smaller, and in an alloy it also counts how the atoms share the space.", "Our own script averages the atoms' charges, and gives any maximum of the density on a bond between two like atoms of a non-metal or metalloid to those atoms.", "The remaining notes are on the crystal's structure and ground state.", "In our tests on oxides, the gap in r²SCAN with a U missed measured ones by 0.5 eV on average, and was about as often too wide as too narrow.", "r²SCAN+U can choose the wrong magnetic order, or give one to a crystal that really has none."], "caution": "The crystal's structure or ground state is in some doubt; see the notes after the results.", "values": {"mean_charges_e": {"Ca": 1.67, "Fe": 1.74, "P": 3.89, "O": -1.51}, "charges_of_unlike_sites_e": {"Fe1": 1.51, "Fe2": 1.98, "Fe3": 1.52, "Fe4": 1.97, "O1": -1.56, "O2": -1.47, "O3": -1.55, "O4": -1.54, "O5": -1.5, "O6": -1.47, "O7": -1.55, "O8": -1.48, "O9": -1.47, "O10": -1.54, "O11": -1.46, "O12": -1.54, "O13": -1.5, "O14": -1.56, "O15": -1.54, "O16": -1.47}, "mean_basin_volumes_Å3": {"Ca": 13.0, "Fe": 11.3, "P": 2.8, "O": 17.8}}, "structure": {"cell": {"a": 5.371, "b": 8.454, "c": 8.719, "alpha": 93.58, "beta": 93.69, "gamma": 102.96}, "sites": [["Ca", "1a", -0.0028, -0.0014, -0.0012], ["Fe", "1a", 0.2941, 0.6834, 0.0133], ["Fe", "1a", 0.3868, 0.2424, 0.497], ["Fe", "1a", 0.7109, 0.3216, 0.0139], ["Fe", "1a", 0.7504, 0.7916, 0.5145], ["P", "1a", 0.1968, 0.3246, 0.1717], ["P", "1a", 0.2509, 0.8535, 0.3388], ["P", "1a", 0.7429, 0.6702, 0.8386], ["P", "1a", 0.8866, 0.18, 0.6745], ["O", "1a", 0.031, 0.7497, 0.8577], ["O", "1a", 0.1701, 0.2553, 0.6548], ["O", "1a", 0.1763, 0.8473, 0.1658], ["O", "1a", 0.1625, 0.4778, 0.0969], ["O", "1a", 0.3031, 0.0296, 0.4086], ["O", "1a", 0.3275, 0.3697, 0.336], ["O", "1a", 0.3538, 0.2271, 0.0761], ["O", "1a", 0.4916, 0.7844, 0.3579], ["O", "1a", 0.7208, 0.2765, 0.5876], ["O", "1a", 0.6133, 0.7931, 0.9272], ["O", "1a", 0.6461, 0.6501, 0.6661], ["O", "1a", 0.666, 0.508, 0.9074], ["O", "1a", 0.8235, 1.0008, 0.6101], ["O", "1a", 0.8449, 0.1817, 0.846], ["O", "1a", 0.9245, 0.213, 0.1683], ["O", "1a", 1.0344, 0.7493, 0.4205]], "relaxed_in": "r²SCAN+U (U = 2.5 eV on Fe)", "starting_structure": "a calculated one from the Materials Project"}, "ground_state": {"method": "r²SCAN+U", "program": "our DFT code", "energy_above_hull_meV_per_atom": 74, "magnetic_order": "ferrimagnetic"}, "notes_on_the_results": {"notes": ["The basins leave out 8% of the cell, where the density is under 0.001 electrons per bohr³.", "The remaining notes are on the crystal's structure and ground state.", "The crystal's relaxation moved far from the starting structure.", "Its opposed Fe moments are equal, as in an antiferromagnet, and it counts as ferrimagnetic only because no symmetry relates their sites."]}, "run_times": {"this_property": ["Our DFT code, r²SCAN+U single point with Bader charges (25 atoms, 112 k-points, spin-polarised): 2.7 min on 16 vCPUs (AMD EPYC)."]}}